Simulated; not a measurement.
{"material": "amorphous Zn₄₅In₃₉W₁₆ oxide", "nominal_atomic_percent": {"In": 15.51, "O": 60.24, "W": 6.36, "Zn": 17.89}, "how_its_cells_were_made": "The learned potential PET-MAD-S 1.6 cooled 6 melts of about 100 atoms (starting temperature 2900 to 3400 K) at 63 to 220 K/ps, with its pressure corrected to DFT's, to 45% of their starting temperature, and then to 300 K in a few ps. VASP, in r²SCAN+rVV10 without spin, then relaxed each glass's atoms and volume at 0 K. Springs kept the hot anions from pairing. So fast a quench leaves more disorder than a real glass has, and the composition may really crystallise or unmix.", "cell": "Number 4 of 6. One cell's values scatter about the glass's.", "atoms_in_the_cell": {"In": 14, "O": 60, "W": 7, "Zn": 18}, "structure": {"method": "A learned potential's quench, last relaxed in r²SCAN+rVV10 by our DFT code.", "cubic_cell_side_angstrom": 10.855, "positions_angstrom": {"In": [[6.29, 10.45, 8.02], [3.64, 8.33, 5.41], [0.16, 9.98, 10.24], [4.37, 5.38, 6.14], [5.04, 8.23, 2.14], [4.88, 2.49, 7.45], [2.24, 3.06, 5.52], [2.0, 4.44, 8.82], [9.83, 5.14, 9.66], [1.04, 7.73, 7.3], [9.86, 5.29, 6.5], [7.3, 5.41, 0.98], [3.94, 10.28, 10.27], [2.6, 0.17, 7.48]], "O": [[3.29, 3.11, 10.1], [6.32, 6.38, 10.08], [0.09, 1.02, 0.82], [1.08, 6.23, 2.75], [1.09, 1.72, 7.07], [6.56, 3.56, 8.17], [5.39, 6.54, 7.69], [1.98, 0.03, 9.57], [9.46, 3.61, 8.06], [9.9, 8.13, 3.04], [3.25, 3.89, 7.26], [9.02, 6.43, 0.27], [0.53, 3.47, 2.02], [8.07, 7.32, 5.23], [4.45, 0.61, 8.57], [5.0, 1.27, 0.55], [8.64, 3.67, 10.78], [10.21, 1.71, 3.51], [3.18, 4.68, 1.37], [3.35, 8.12, 3.39], [3.57, 1.41, 6.09], [8.12, 9.86, 4.27], [8.66, 6.16, 8.14], [7.49, 8.87, 7.66], [5.54, 3.65, 5.62], [0.53, 4.27, 5.42], [2.13, 9.34, 6.5], [5.19, 9.45, 6.2], [3.37, 5.85, 9.34], [0.61, 2.98, 9.38], [0.78, 8.58, 0.75], [5.26, 0.7, 3.58], [10.3, 9.76, 5.57], [4.2, 7.43, 0.4], [6.65, 9.57, 1.79], [9.25, 1.59, 6.55], [10.0, 0.74, 9.1], [1.15, 10.45, 2.95], [5.85, 6.3, 2.32], [7.66, 1.9, 4.19], [7.99, 4.74, 2.81], [5.45, 6.75, 4.98], [2.53, 1.71, 1.4], [8.85, 9.43, 10.71], [10.7, 8.6, 8.71], [6.0, 9.57, 10.15], [6.42, 1.18, 6.68], [2.6, 6.7, 6.23], [3.95, 8.61, 8.85], [3.13, 4.77, 4.39], [5.87, 3.81, 0.09], [3.66, 9.81, 1.39], [10.66, 7.13, 5.61], [8.33, 4.42, 5.44], [0.84, 5.4, 10.83], [7.99, 0.9, 1.35], [7.3, 0.82, 9.71], [2.11, 1.92, 3.83], [0.49, 5.73, 8.14], [4.83, 3.27, 2.5]], "W": [[9.38, 8.5, 4.68], [1.42, 4.94, 1.59], [4.44, 2.96, 0.71], [7.39, 10.38, 0.24], [4.62, 7.06, 9.55], [10.36, 2.01, 7.93], [0.92, 1.3, 2.64]], "Zn": [[8.89, 8.07, 8.56], [2.03, 8.82, 2.14], [7.47, 2.87, 6.3], [9.21, 0.59, 4.92], [3.85, 0.59, 2.38], [9.41, 2.14, 0.7], [7.13, 0.26, 3.14], [1.68, 1.78, 10.46], [4.43, 5.25, 3.08], [10.09, 7.61, 1.19], [5.12, 0.34, 5.41], [8.9, 3.38, 3.78], [5.84, 2.63, 4.01], [6.89, 5.46, 8.34], [6.45, 7.84, 6.37], [7.29, 2.76, 9.72], [1.45, 5.89, 4.76], [7.15, 5.77, 4.26]]}}, "density": {"method": "The volume that VASP's r²SCAN+rVV10 gave after the learned potential's quench.", "known_error": "It was 4% from the measured density (root mean square) in 45 oxide glasses and dense films.", "g_per_cm3": 6.53}, "thermal_conductivity": {"method": "Calculated by the harmonic theory of Allen and Feldman, in r²SCAN+rVV10 without spin, by our plane-wave PAW DFT code. That relaxed the cell's atoms again at its volume, to 0.003 eV/Å, and found its force constants by perturbation theory, at 500 eV and Γ. They were interpolated to 4×4×4 wavevectors, with the long-ranged forces of the Born charges. A mode's diffusivity sums its couplings to the others by the heat flux, and we gave that sum's delta function a Gaussian's standard deviation of 0.94 meV, which is four spacings of the lower half of the modes. The modes have Bose–Einstein statistics, and the structure is frozen at every temperature. Anharmonicity, the long free paths of sound waves, any electrons' heat and a film's interfaces are left out.", "known_error": "It usually reads low, and it failed its check on films. For about 55 bulk oxide glasses at room temperature, it gave a median 0.8 of the measured value, and 0.65 to 1.1 for eight in ten. About a quarter of those were measured as diffusivities, which we multiplied by our own heat capacities. For 19 oxide and nitride films the median was 0.8 too, but that range was 0.5 to 1.6, and it predicted the changes between one laboratory's films no better than assuming none. In–Zn and In–Ga–Zn oxides read 0.45 to 0.75, and no oxide of Hf or Zr could be checked. Other temperatures are nearly unchecked, and the cold values can be much lower still, as Si₃N₄'s was at 100 K.", "at_300_k_w_per_m_k": 0.707, "along_x_y_and_z_at_300_k_w_per_m_k": [0.731, 0.7, 0.689], "by_temperature_w_per_m_k": {"100 K": 0.424, "150 K": 0.542, "200 K": 0.619, "250 K": 0.671, "300 K": 0.707, "400 K": 0.75, "500 K": 0.774, "600 K": 0.789}}, "dielectric_response": {"method": "Perturbation theory in r²SCAN+rVV10 by our DFT code, on a shifted 2×2×2 mesh, with the ions' part from the harmonic modes at Γ. One soft mode can dominate that part in a cell.", "known_error": "These weren't themselves checked against measurements. In 356 oxide cells both constants were a median 2% above those of a method in VASP, whose static constant erred by about 25% against measured oxides. That one was 1.6 to 1.8 times too high for five of nine films with much La or Zr, and only 0.4 to 0.6 of the four highest measured constants, those of Nb₂O₅, SrTa₂O₆, LaLuO₃ and a bismuth borate.", "electronic_dielectric_constant": 4.26, "static_dielectric_constant": 15.9, "mean_born_charges_e": {"In": 3.39, "O": -2.09, "W": 5.41, "Zn": 2.23}}, "notes_on_the_results": {"remarks": ["2 of the 6 melts showed Bragg peaks at first, and ended amorphous only when cooled again, faster."]}, "run_times": ["r²SCAN+rVV10 relaxation, perturbation theory with a field and Allen–Feldman sums in our DFT code (99 atoms): 568 s on 16 vCPUs (AMD EPYC)."]}